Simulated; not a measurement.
{"material": "amorphous Al₆₄Si₂₉Mg₇ oxide", "nominal_atomic_percent": {"Al": 24.52, "Mg": 2.68, "O": 61.69, "Si": 11.11}, "how_its_cells_were_made": "The learned potential PET-MAD-S 1.6 cooled 6 melts of about 98 atoms (starting temperature 3400 to 4100 K) at 75 to 90 K/ps, with its pressure corrected to DFT's, to 45% of their starting temperature, and then to 300 K in a few ps. VASP, in r²SCAN+rVV10 without spin, then relaxed each glass's atoms and volume at 0 K. Springs kept the hot anions from pairing. So fast a quench leaves more disorder than a real glass has, and the composition may really crystallise or unmix.", "cell": "Number 1 of 6. One cell's values scatter about the glass's.", "atoms_in_the_cell": {"Al": 24, "Mg": 3, "O": 61, "Si": 11}, "structure": {"method": "A learned potential's quench, last relaxed in r²SCAN+rVV10 by our DFT code.", "cubic_cell_side_angstrom": 10.593, "positions_angstrom": {"Al": [[1.06, 2.9, 7.04], [2.35, 4.44, 2.2], [9.35, 3.61, 4.42], [9.87, 6.65, 3.45], [5.46, 0.3, 6.52], [3.99, 8.72, 0.58], [9.53, 2.8, 9.67], [7.68, 4.7, 9.99], [4.96, 3.11, 0.92], [1.33, 1.79, 3.97], [2.38, 0.21, 6.23], [5.98, 0.53, 3.3], [0.15, 5.57, 0.33], [0.21, 5.31, 6.19], [1.27, 1.02, 9.02], [7.89, 10.31, 8.2], [6.84, 9.88, 0.72], [8.28, 2.81, 6.97], [9.98, 3.15, 1.81], [7.27, 4.89, 2.16], [2.86, 9.99, 3.44], [9.03, 7.07, 8.38], [6.25, 3.75, 5.16], [3.37, 5.42, 7.06]], "Mg": [[4.34, 8.37, 7.75], [5.62, 0.62, 9.32], [9.33, 10.59, 0.29]], "O": [[10.42, 2.53, 3.49], [6.59, 3.86, 0.77], [4.07, 4.2, 8.11], [3.31, 8.22, 9.67], [3.91, 10.0, 6.58], [7.84, 3.04, 5.15], [7.55, 6.04, 0.81], [2.7, 9.35, 1.65], [5.15, 6.59, 7.43], [0.79, 4.21, 1.42], [10.0, 6.61, 1.69], [7.37, 6.52, 5.96], [4.71, 9.82, 3.16], [8.2, 1.11, 7.24], [3.83, 4.27, 1.39], [7.53, 0.19, 9.92], [9.96, 6.21, 7.3], [6.19, 9.85, 7.79], [1.34, 1.66, 5.76], [9.42, 4.38, 10.52], [4.96, 2.01, 2.56], [5.2, 9.86, 0.12], [1.61, 6.13, 10.17], [1.39, 7.07, 5.4], [2.05, 5.85, 3.16], [4.61, 2.29, 9.98], [1.92, 0.71, 0.01], [2.59, 2.03, 8.07], [8.66, 3.98, 2.69], [3.7, 5.78, 5.34], [1.76, 9.67, 4.89], [10.42, 9.06, 6.45], [3.29, 0.96, 4.4], [6.51, 4.3, 6.82], [5.91, 7.74, 4.22], [2.51, 3.07, 3.4], [9.96, 3.5, 6.32], [4.88, 7.64, 1.68], [8.1, 6.69, 3.32], [4.67, 3.17, 4.96], [0.74, 8.23, 8.87], [7.14, 0.22, 2.11], [5.14, 1.69, 7.63], [2.66, 6.87, 7.74], [1.56, 0.55, 2.7], [3.34, 7.97, 3.88], [6.09, 0.72, 4.98], [8.09, 3.33, 8.76], [0.09, 9.59, 1.1], [10.12, 5.27, 4.52], [7.48, 6.01, 8.61], [8.87, 8.82, 8.23], [1.72, 4.51, 6.69], [9.53, 6.84, 10.03], [10.2, 0.09, 9.07], [8.07, 8.64, 0.82], [1.49, 10.37, 7.71], [6.38, 5.06, 3.84], [9.67, 1.92, 0.59], [10.29, 8.24, 3.93], [0.31, 2.54, 8.64]], "Si": [[3.94, 2.36, 3.83], [0.04, 9.44, 8.05], [4.08, 2.65, 8.42], [8.72, 7.2, 0.79], [6.54, 5.85, 7.25], [0.61, 8.53, 5.18], [2.03, 7.3, 9.15], [1.43, 10.37, 1.22], [4.81, 8.19, 3.17], [2.66, 6.57, 4.45], [6.95, 6.55, 4.41]]}}, "density": {"method": "The volume that VASP's r²SCAN+rVV10 gave after the learned potential's quench.", "known_error": "It was 4% from the measured density (root mean square) in 45 oxide glasses and dense films.", "g_per_cm3": 2.8}, "thermal_conductivity": {"method": "Calculated by the harmonic theory of Allen and Feldman, in r²SCAN+rVV10 without spin, by our plane-wave PAW DFT code. That relaxed the cell's atoms again at its volume, to 0.003 eV/Å, and found its force constants by perturbation theory, at 500 eV and Γ. They were interpolated to 4×4×4 wavevectors, with the long-ranged forces of the Born charges. A mode's diffusivity sums its couplings to the others by the heat flux, and we gave that sum's delta function a Gaussian's standard deviation of 1.5 meV, which is four spacings of the lower half of the modes. The modes have Bose–Einstein statistics, and the structure is frozen at every temperature. Anharmonicity, the long free paths of sound waves, any electrons' heat and a film's interfaces are left out.", "known_error": "It usually reads low, and it failed its check on films. For about 55 bulk oxide glasses at room temperature, it gave a median 0.8 of the measured value, and 0.65 to 1.1 for eight in ten. About a quarter of those were measured as diffusivities, which we multiplied by our own heat capacities. For 19 oxide and nitride films the median was 0.8 too, but that range was 0.5 to 1.6, and it predicted the changes between one laboratory's films no better than assuming none. In–Zn and In–Ga–Zn oxides read 0.45 to 0.75, and no oxide of Hf or Zr could be checked. Other temperatures are nearly unchecked, and the cold values can be much lower still, as Si₃N₄'s was at 100 K.", "cautions": ["Some of these results are doubtful; see the notes after them."], "at_300_k_w_per_m_k": 1.24, "along_x_y_and_z_at_300_k_w_per_m_k": [1.17, 1.14, 1.4], "by_temperature_w_per_m_k": {"100 K": 0.519, "150 K": 0.787, "200 K": 0.987, "250 K": 1.13, "300 K": 1.24, "400 K": 1.38, "500 K": 1.46, "600 K": 1.51}, "notes_on_the_results": {"cautions": ["In this cell, some interpolated modes away from Γ are imaginary, and are left out."]}}, "dielectric_response": {"method": "Perturbation theory in r²SCAN+rVV10 by our DFT code, on a shifted 2×2×2 mesh, with the ions' part from the harmonic modes at Γ. One soft mode can dominate that part in a cell.", "known_error": "These weren't themselves checked against measurements. In 356 oxide cells both constants were a median 2% above those of a method in VASP, whose static constant erred by about 25% against measured oxides. That one was 1.6 to 1.8 times too high for five of nine films with much La or Zr, and only 0.4 to 0.6 of the four highest measured constants, those of Nb₂O₅, SrTa₂O₆, LaLuO₃ and a bismuth borate.", "electronic_dielectric_constant": 2.57, "static_dielectric_constant": 7.76, "mean_born_charges_e": {"Al": 2.73, "Mg": 2.02, "O": -1.74, "Si": 3.14}}, "run_times": ["r²SCAN+rVV10 relaxation, perturbation theory with a field and Allen–Feldman sums in our DFT code (99 atoms): 326 s on 16 vCPUs (AMD EPYC)."]}